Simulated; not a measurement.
{"formula": "Ba4Ga2O7", "space_group": "P2_1/c", "property": "surface energy and band edges", "of": {"face": "(0 1 0)", "termination": "Ba, with Ba2O at 0.22 Å beneath it as cut"}, "method": {"name": "r²SCAN on a slab, with HSE06 for the band edges that are marked so", "program": "dft", "known_error": "In our tests on ten faces, ionisation energies were on average 0.4 eV off in HSE06 and 0.8 in r²SCAN, and up to 1.1 and 1.7 too low (MgO), and seven faces' affinities 0.3 and 0.4 eV off on average, and up to 0.9 and 1.2; the surface energy is untested."}, "notes": ["The band edges are the crystal's own, and leave out the face's states in the gap.", "The cut breaks 18.8 Ba–O (2.59 to 2.87 Å) bonds per nm², besides 3.1 Ba–O (3.39 to 3.55 Å) contacts, for the two new faces together.", "The slab is bare and stoichiometric. A learned potential (PET-OMat) chose its cut and starting positions, from which r²SCAN relaxed it, with its middle held. A reconstruction may have been missed.", "The remaining notes are on the crystal's structure and ground state.", "The gap in r²SCAN is typically 20 to 30% too narrow, by our tests."], "caution": "Some of these results are doubtful; see the notes after them.", "structure": {"cell": {"a": 17.72, "b": 10.683, "c": 7.293, "beta": 98.77}, "sites": [["Ba", "4e", 0.0773, 0.0841, 0.6754], ["Ba", "4e", 0.0964, 0.7144, 0.5066], ["Ba", "4e", 0.2452, 0.2142, 0.9566], ["Ba", "4e", 0.2503, 0.5452, 0.7945], ["Ba", "4e", 0.4043, 0.7365, 0.5486], ["Ba", "4e", 0.4194, 0.1044, 0.6696], ["Ga", "4e", 0.0661, 0.0737, 0.2036], ["Ga", "4e", 0.2652, 0.5599, 0.299], ["Ga", "4e", 0.4106, 0.071, 0.187], ["O", "2a", 0, 0, 0], ["O", "4e", 0.0064, 0.6559, 0.1816], ["O", "4e", 0.1001, 0.5682, 0.8381], ["O", "4e", 0.1418, 0.1848, 0.1793], ["O", "4e", 0.1827, 0.5344, 0.4186], ["O", "4e", 0.2609, 0.0613, 0.6176], ["O", "4e", 0.2842, 0.7196, 0.2319], ["O", "4e", 0.3445, 0.1773, 0.2837], ["O", "4e", 0.3524, 0.0023, 0.9682], ["O", "4e", 0.4254, 0.5638, 0.8481], ["O", "4e", 0.4946, 0.1603, 0.1497]], "relaxed_in": "r²SCAN", "starting_structure": "a measured one from the Crystallography Open Database", "slab": {"atoms": 156, "thickness_A": 21.4, "surface_cell": {"a": 7.29, "b": 17.72, "gamma": 81.2}}}, "values": {"surface_energy_J_per_m2": 0.74, "ionisation_energy_eV": 3.9, "electron_affinity_eV": -0.23, "ionisation_energy_hse06_eV": 4.58, "electron_affinity_hse06_eV": -0.46, "filled_surface_states_above_valence_top_eV": 0.28, "tensile_surface_stress_averaged_over_directions_N_per_m": 0.4, "outer_atoms_move_out_from_slab_middle_A": {"Ba": -0.18}}, "ground_state": {"method": "r²SCAN", "program": "dft", "energy_above_hull_meV_per_atom": 0, "magnetic_order": "none"}, "notes_on_the_results": {"notes": ["Relaxing moves O atoms by up to 1.4 Å, so the values are of a face that has rearranged, and may no longer end as it was cut.", "The surface energy isn't converged with thickness: a thinner slab gives 0.83 J/m².", "The slab's lowest empty level lies 0.8 eV below the crystal's conduction band. It isn't counted as a state of the face, since it is bound by under 0.7 eV, if at all, and so probably spreads into the vacuum."]}, "run_times": {"this_property": ["The learned potential PET-OMat, first guess at the structure, which DFT may not use (78 atoms): 61 s on 4 vCPUs (Intel Xeon).", "The learned potential PET-OMat, screening and relaxations of candidate slabs, 5 runs: from 9 s (at most 128 atoms) to 25 min (at most 200 atoms, 11 faces) on 16 vCPUs, summing to 33 min.", "r²SCAN single point, 10 runs: from 21 s (78 atoms, 2 k-points, cell with vacuum) to 7.2 min (234 atoms, 4 k-points, cell with vacuum) on 16 vCPUs (AMD EPYC), summing to 26 min.", "r²SCAN single point, 2 runs (234 atoms, 24 k-points, cell with vacuum): 22 to 24 min each on 32 vCPUs (Intel Xeon).", "r²SCAN single point, 3 runs (78 atoms): from 84 s (6 k-points, cell with vacuum) to 1.9 min (18 k-points) on 4 vCPUs, summing to 5.1 min.", "r²SCAN relaxation in a fixed cell (78 atoms, 6 k-points, cell with vacuum, 7 steps): 7 s on one H100 GPU.", "r²SCAN relaxation in a fixed cell, 4 runs (cell with vacuum): from 51 s (78 atoms, 3 k-points, 7 steps) to 2.9 min (156 atoms, 6 k-points, 8 steps) on 16 vCPUs (AMD EPYC), summing to 8.1 min.", "r²SCAN single point with band energies, 4 runs: from 11 s (78 atoms, 4 k-points, bands at 1 k-point) to 7.6 min (156 atoms, 6 k-points, bands at 17 k-points, cell with vacuum) on 16 vCPUs (AMD EPYC), summing to 14 min.", "HSE06 single point with band energies (78 atoms, 4 k-points, bands at 1 k-point): 72 s on 32 vCPUs (AMD EPYC).", "HSE06 single point (78 atoms, 2 k-points, cell with vacuum): 1.7 min on 16 vCPUs (AMD EPYC).", "Together these used 48 vCPU-hours and 7 s of an H100.", "These runs were for 5 cuts of its faces together."]}}